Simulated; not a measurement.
{"formula": "BaMnF5", "space_group": "C2/c", "property": "refractive index and optical absorption", "method": {"name": "r²SCAN+U by independent particles, moved to HSE06's gap, without excitons, local fields, phonons or spin–orbit coupling", "program": "dft", "known_error": "We have no test on magnets, and in our tests on 54 other crystals with direct gaps over 1.2 eV, it missed the refractive index measured below the gap by 3% on average."}, "notes": ["In a magnet one shift for all transitions is crude, and those within an ion's own shell, which colour many such crystals, are missing.", "The onsets share the error of HSE06's gap. In our tests on 44 magnetic insulators of 3d metals, HSE06 missed the measured gap, mostly an edge of absorption, by 0.7 eV on average, and was usually too wide.", "Coordinates of k are in the reciprocal axes of the conventional cell.", "The remaining notes are on the crystal's structure and ground state.", "In our tests on five chlorides and bromides, the gap in r²SCAN with a U was up to 1.5 eV too narrow. We have tested no fluoride, whose gap may be several eV too narrow.", "r²SCAN+U can choose the wrong magnetic order, or give one to a crystal that really has none."], "caution": "The crystal's structure or ground state is in some doubt; see the notes after the results.", "values": {"refractive_index_at_long_wavelengths": 1.57, "electronic_permittivity": 2.46, "refractive_index_at_589_nm": 1.58, "refractive_index_at_589_nm_by_polarisation": {"at 11° from c": 1.54, "at 38° from a": 1.59, "along b": 1.62}, "birefringence_at_long_wavelengths": 0.076, "birefringence_at_589_nm": 0.079, "abbe_number": 60, "onset_of_direct_absorption_at_1_per_μm_eV": 5.79, "onset_above_band_gap_eV": 1.29, "onset_of_direct_absorption_at_10_per_μm_eV": 6.97, "direct_absorption_at_589_nm_per_μm": 0, "efficiency_of_an_ideal_solar_cell_0.5_μm_thick_by_direct_absorption_percent": 0.0}, "structure": {"cell": {"a": 9.001, "b": 5.672, "c": 8.821, "beta": 116.74}, "sites": [["Ba", "4e", 0, 0.5036, 0.25], ["Mn", "4a", 0, 0, 0], ["F", "4e", 0, 0.0144, 0.25], ["F", "8f", 0.1237, 0.2771, 1.0528], ["F", "8f", 0.1842, 0.1865, 0.6031]], "relaxed_in": "r²SCAN+U (U = 1.7 eV on Mn)", "starting_structure": "a guess, made by putting other elements into another crystal's structure, and relaxing or resizing it with learned potentials"}, "ground_state": {"method": "r²SCAN+U", "program": "dft", "energy_above_hull_meV_per_atom": 31, "magnetic_order": "antiferromagnetic"}, "notes_on_the_results": {"notes": ["Every transition is moved up by 1.80 eV, which makes the least direct gap 4.51 eV, as in HSE06. That is also its band gap, to within 0.02 eV.", "The transition across r²SCAN+U's least direct gap, at the zone-boundary point k = (0.5, 0.5, −0.5), is forbidden or nearly so: its Kane energy 2|p|²/m is under 0.01 eV. No transition at that point up to 3.0 eV higher has a mean Kane energy of 1 eV.", "Direct absorption that is under 1 per μm, but can still matter in a thick piece, begins at the least direct gap of 4.51 eV.", "Some polarisation reaches 1 per μm at 5.62 eV, and at 6.33 eV all of them do, a spread of 0.71 eV. The first polarisation lies at 6° from a and the last at 3° from c, 66° apart. In between, the strongest absorption falls back to 1.1 per μm, at 6.22 eV.", "Up to 12 eV, the mean ε₂, smoothed by 0.1 eV, has peaks of 2.4 at 7.2 eV, 2.2 at 8.5 eV and 1.6 at 11.0 eV.", "The remaining notes are on the crystal's structure and ground state.", "The crystal's relaxation moved far from the starting structure.", "The crystal lies 31 meV per atom above another structure of this formula, a measured one (COD 1535657) in space group P2_12_12_1."]}, "run_times": {"this_property": ["HSE06 single point with band energies (14 atoms, 48 k-points, bands at 3 k-points, spin-polarised): 70 s on 16 vCPUs (Intel Xeon).", "r²SCAN+U single point with independent-particle optics (14 atoms, 192 k-points, 48-point k-mesh for the optics, 124 bands, k·p interpolation between the k-points, spin-polarised): 29 s on 16 vCPUs (AMD EPYC).", "r²SCAN+U single point with independent-particle optics (14 atoms, 192 k-points, 1 k-point for the optics, 43 empty bands, spin-polarised): 80 s on 16 vCPUs (Intel Xeon).", "Together these used 48 vCPU-minutes."]}}